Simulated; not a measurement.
{"formula": "La6PtSe3S2", "space_group": "C2/m", "property": "orbital make-up of the electronic states", "method": {"name": "r²SCAN+rVV10, with Löwdin's projections of the states", "program": "our DFT code", "known_error": "In our tests on 61 crystals, our DFT code and VASP agreed within 0.05 eV on a centre and 1 point on a share nine times in ten, but another choice of orbitals often changes a share by 10 to 60% of itself, and typically moves a centre by 0.1 eV, or by 0.3 for an early metal's d and 0.7 for a metal's p."}, "notes": ["Our DFT code projects the states on free atoms' orbitals, made orthogonal by Löwdin's method, and our own script averages over energy, so counts and shares are approximate.", "A shell's centre is the mean energy of the middle 80% of its filled states, over all its element's atoms, and its marks are the means around their 10% and 90% points. Its count includes its share of the bonds, so a formally empty shell has one too.", "Energies are from the Fermi level, and states are counted down to −12 eV, or −17 for La 5d, Se 4p and S 3p. A shell may have gaps between its marks, so its centre is a mean and needn't be a level. Weight in a distant band can pull a mark far out, and the centre too.", "Densities of states are of both spins, and are converged to about 5%, except beside narrow peaks and in dips. Those at the Fermi level are averaged over about 0.1 eV, so beside a steep edge they take in its tail.", "The rest of the states lies in shells that aren't named, such as most elements' outer s, or in no orbital, as between the atoms. Most metals' empty p shells aren't projected on, so their neighbours' counts and shares take in part of that weight.", "The d shell of La is wide enough to take in part of the neighbours' states, so its weight in the filled states and at the Fermi level can be too high.", "The f shell of La is empty in the free atom, so its count is mixed in from other states, and its weight in the filled states and at the Fermi level depends much on the projection.", "These states are calculated without spin–orbit coupling, which would split Pt 5d and Se 4p."], "values": {"filled_shells": {"La 5d": {"electrons_per_atom": 2.1, "centre_eV": -3.1, "lower_mark_eV": null, "upper_mark_eV": -0.3}, "La 4f": {"electrons_per_atom": 0.2, "centre_eV": -2.69, "lower_mark_eV": -4.6, "upper_mark_eV": -0.2}, "Pt 5d": {"electrons_per_atom": 8.8, "centre_eV": -3.72, "lower_mark_eV": -4.4, "upper_mark_eV": -3.3}, "Se 4p": {"electrons_per_atom": 4.5, "centre_eV": -4.22, "lower_mark_eV": -5.1, "upper_mark_eV": -3.4}, "S 3p": {"electrons_per_atom": 4.5, "centre_eV": -4.62, "lower_mark_eV": -5.3, "upper_mark_eV": -3.8}}, "states_at_the_fermi_level_per_eV_per_atom": 0.5, "mean_states_per_eV_per_atom_in_ranges_from_the_fermi_level": {"−1.5 to 0 eV": 0.33, "−0.3 to 0 eV": 0.48, "0 to 0.3 eV": 0.63, "0 to 1.5 eV": 0.97}, "shares_at_the_fermi_level_percent": {"La 5d": 71, "La 4f": 12, "Se 4p": 4, "Pt 5d": 2, "S 3p": 2, "the rest": 10}, "states_at_the_fermi_level_per_eV_per_atom_of_its_element": {"La 5d": 0.7, "La 4f": 0.12, "Pt 5d": 0.091, "Se 4p": 0.072, "S 3p": 0.045}}, "structure": {"cell": {"a": 18.765, "b": 4.194, "c": 8.546, "beta": 103.82}, "sites": [["La", "4i", 0.1683, 0, 0.0927], ["La", "4i", 0.1694, 0, 0.5748], ["La", "4i", 0.4966, 0, 0.7631], ["Pt", "2a", 0, 0, 0], ["Se", "2c", 0, 0, 0.5], ["Se", "4i", 0.3343, 0, 0.1688], ["S", "4i", 0.3318, 0, 0.6657]], "relaxed_in": "r²SCAN+rVV10", "starting_structure": "a calculated one from the Alexandria database"}, "ground_state": {"method": "r²SCAN+rVV10", "program": "our DFT code", "energy_above_hull_meV_per_atom": 19, "magnetic_order": "none"}, "notes_on_the_results": {"notes": ["Part of La 5d lies far down, among the s bands, which pull its lower mark down to −8.2 eV, so that isn't given as a value.", "Within 1.5 eV of the Fermi level the density of states, per eV and atom and averaged over about 0.1 eV, is highest (2.82) at the upper end of that range. Unaveraged, it is under 0.002, as in a gap or a very light band, from about −2.78 to −1.43 eV."]}, "run_times": {"this_property": ["Our DFT code, r²SCAN+rVV10 single point with density of states (12 atoms, 405 k-points, 2,048-point k-mesh for the density of states): 2.2 min on 16 vCPUs (AMD EPYC)."]}}